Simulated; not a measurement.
{"fragment": "CH2C(C)OH", "formula": "C3H3O", "face": "Ir(100)", "about": "Part of a network of reactions for the thermal atomic layer deposition of Ir on itself. The slab was cut from the crystal at rev-vdW-DF2's lattice (a = 3.859 Å), and is 7.7 Å thick, with its lowest 60% of atoms held. In rev-vdW-DF2 its surface energy is 22% above that of the lowest face that was tried, (111). In rev-vdW-DF2's tests of this slab with Cl, CO and an adatom, a finer k-mesh than the energies' moved an energy of adsorption by up to 0.009 eV (0.5%), a wider cell (where the site was the same) by 0.02 eV (0.9%), and more held layers by 0.06 eV (3.3%), where the percentages are of those energies' mean size. This face is as it was cut. A real clean Ir(100) takes on a denser, nearly hexagonal top layer, which many adsorbates undo, and which wasn't calculated.", "method": "Plane-wave PAW DFT. rev-vdW-DF2 made the structures and vibrations, from starts that learned potentials proposed, and r²SCAN+rVV10, optB88-vdW and RPBE are single points on those structures. optB88-vdW is close kin to rev-vdW-DF2, so their agreement shows little, and RPBE has no dispersion, so it binds large fragments too weakly. A star marks what is adsorbed. Each fragment is alone in its cell on a clean face, where a film that grows is crowded and rough. Energies are electronic, with no zero-point energy unless they say so. The slab is Ir80, with its lowest 48 atoms held, in a cell of 1.19 nm² by 25 Å, with a dipole correction. Its k-mesh is 2×2 shifted for structures and 3×3 shifted for energies, which are extrapolated from a Gaussian smearing of 0.2 eV. Each energy had a search for lower electronic states. rev-vdW-DF2's also tested for a magnet, and the other methods have spin only where it found one. Free molecules and solids were relaxed in rev-vdW-DF2 too, in cells and meshes of their own, and each method has one cutoff for them and the slab. Atoms count as bonded within 1.22 times the sum of their covalent radii plus 0.1 Å, and hollows of different stacking aren't told apart. Wavenumbers are with the slab held still, so by the reduced mass the stretch of a bond to one of its atoms is too low, by up to about half where that atom is much the lighter.", "search": "The learned potential PET-MAD relaxed 112 starts, which were made by docking it at random sites. It then tried 64 changes to the lowest. Another learned potential relaxed 144 more starts. DFT relaxed 5 of the proposed structures.", "known_errors": ["Against 9 binding energies of H, O and small molecules on Ru, Rh and Ir, derived from measurements, the mean absolute error was 0.33 eV (29% of the mean size) in rev-vdW-DF2, 0.49 (43%) in r²SCAN+rVV10, 0.33 (29%) in optB88-vdW and 0.29 (25%) in RPBE. In rev-vdW-DF2, all of them were too strong. RPBE's error is mostly that of NH₃ and two alkanes, which it binds too weakly or not at all. In rev-vdW-DF2, 7 differences between them of over 0.2 eV (0.61 on average) were 25% off, and 100% had the right sign. So rev-vdW-DF2 missed our pass mark (0.2 eV and 25%, with differences under 50% off and 85% right in sign). Trends between faces are barely tested. No measured case had a halogen, a precursor or a large ligand, or was on Mo or a compound.", "A random 75 early fragments were searched again, about three times as hard and from another seed. In rev-vdW-DF2 that found a state over 0.1 eV lower (3% of a mean formation energy) in 6 of them, by at most 0.8 eV. The larger ones among them had had about 50 to 65 starts on PET-MAD, where later ones have 112."], "first_starts_that_became_something_else_on_PET-MAD": {"CH2CCOH*": 5, "cyclo[C(OH)CCH2]*": 3}, "formation_energy_eV": {"reaction": "3 CH4(g) + H2O(g) → CH2C(C)OH* + 5.5 H2(g)", "rev-vdW-DF2": 2.62, "r²SCAN+rVV10": 2.82, "optB88-vdW": 2.7, "RPBE": 3.95, "range": "1.33 eV, 44% of their mean size (0.20 eV without RPBE)", "signs": "agree"}, "in_rev-vdW-DF2": {"bonded": "C to 3 Ir; C to 1 Ir (×2)", "bonds_to_the_slab_Å": {"C1–Ir(s)": [2.02, 2.04, 2.36], "C2–Ir(s)": [2.43], "C3–Ir(s)": [2.18]}, "own_bonds_Å": {"C1–C2": 1.43, "C2–C3": 1.45, "C3–H4": 1.09, "C3–H5": 1.09, "C2–O6": 1.34, "O6–H7": 0.99}, "bader_charge_e": -0.27, "bader_charges_e": {"C1": -0.41, "C2": 0.59, "C3": -0.09, "H4": 0.07, "H5": 0.07, "O6": -1.07, "H7": 0.57}, "work_function_eV": {"clean": 5.81, "with_it": 5.34}, "d_band_centre_of_the_bonded_atoms_when_clean_eV": -2.02, "largest_move_of_a_slab_atom_Å": 0.19, "wavenumbers_cm-1": "72 111 145 220 280 371 487 557 561 625 731 920 967 1007 1163 1323 1375 1422 3025 3107 3444", "poses_and_their_eV_above_it_on_the_structures_mesh": [["C to 3 Ir; C to 1 Ir (×2)", 0.0], ["C to 2 Ir; C to 1 Ir (×2)", 0.17]], "structure_Å": "C1 0.00 0.00 1.14; C2 -0.25 0.92 2.22; C3 -1.58 1.47 2.32; H4 -2.39 0.75 2.45; H5 -1.67 2.37 2.93; O6 0.71 1.40 3.02; H7 1.59 1.10 2.68; Ir(s) -1.31 -1.08 0.05; Ir(s) -1.31 1.71 0.18; Ir(s) 1.42 -1.01 0.09"}, "run_times": ["a search for a fragment's poses with the learned potential PET-MAD (87 atoms): 574 s on 16 vCPUs (AMD EPYC).", "relaxations with a learned potential, and not DFT (87 atoms): 17 s on one shared H100.", "rev-vdW-DF2 relaxation of a slab, 6 runs (80 to 87 atoms): 58 to 506 s each on 16 vCPUs (AMD EPYC, Intel Xeon).", "rev-vdW-DF2 single point on a slab, with a search for lower electronic states, 3 runs (80 to 87 atoms): 29 to 641 s each on 16 vCPUs (AMD EPYC).", "r²SCAN+rVV10 single point on a slab, with a search for lower electronic states, 2 runs (80 to 87 atoms): 193 to 340 s each on 16 vCPUs (AMD EPYC, Intel Xeon).", "optB88-vdW single point on a slab, with a search for lower electronic states, 2 runs (80 to 87 atoms): 49 to 230 s each on 16 vCPUs (AMD EPYC, Intel Xeon).", "RPBE single point on a slab, with a search for lower electronic states, 2 runs (80 to 87 atoms): 56 to 213 s each on 16 vCPUs (AMD EPYC, Intel Xeon).", "rev-vdW-DF2 force constants of an adsorbate by finite differences in the DFT code, 2 runs (87 atoms): 417 to 1,526 s each on 16 vCPUs (AMD EPYC, Intel Xeon)."]}